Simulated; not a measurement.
{"formula": "GaMoF6", "space_group": "R-3", "property": "surface energy and band edges", "of": {"face": "(1 0 -1 4)", "termination": "F, with F at 0.13 Å and GaMoF2 at 1.06 Å beneath it as cut"}, "method": {"name": "r²SCAN+U (U = 2.7 eV on Mo) on a slab, with HSE06 for the band edges that are marked so", "program": "dft", "known_error": "Magnets with a gap are untested, and on ten faces of other crystals ionisation energies were on average 0.8 eV too low in r²SCAN and 0.4 eV off in HSE06, and up to 1.7 and 1.1 too low. No slab in those tests had a U."}, "notes": ["Those differ slightly, which adds to the error of any difference between the runs, and can by itself fail a check.", "The slab was started in the crystal's magnetic order, and no other was tried at the face.", "The band edges are the crystal's own, and leave out the face's states in the gap.", "The moments are sizes, for each element's outermost atoms, however deep those lie. Each is within a sphere whose radius is about 0.4 of its atom's shortest bond, so a change in that bond at the face changes the value by that alone.", "The cut breaks 5.3 Ga–F (1.89 Å) and 5.3 Mo–F (2.07 Å) bonds per nm², for the two new faces together.", "With a U, the d or f electrons at a face may have several states, and no other was sought.", "The slab is bare and stoichiometric. A learned potential (PET-OMat) chose its cut and starting positions, from which r²SCAN+U relaxed it, with its middle held. A reconstruction may have been missed.", "The remaining notes are on the crystal's structure and ground state.", "The gap in r²SCAN+U may be too narrow, but a U on Mo or W can also open a gap in a crystal that is really a metal.", "r²SCAN+U can choose the wrong magnetic order, or give one to a crystal that really has none."], "caution": "The crystal's structure or ground state is in some doubt; see the notes after the results.", "structure": {"cell": {"a": 5.059, "c": 13.78}, "sites": [["Ga", "3a", 0, 0, 0], ["Mo", "3b", 0, 0, 0.5], ["F", "18f", 0.0181, 0.3748, 0.746]], "relaxed_in": "r²SCAN+U (U = 2.7 eV on Mo)", "starting_structure": "a calculated one, made by putting other elements into a structure from the Materials Project or the Crystallography Open Database and relaxing it with the learned potential PET-OMat", "slab": {"atoms": 48, "thickness_A": 16.2, "surface_cell": {"a": 5.06, "b": 7.43, "gamma": 90.0}}}, "values": {"surface_energy_J_per_m2": 1.04, "ionisation_energy_eV": 8.32, "electron_affinity_eV": 3.93, "ionisation_energy_hse06_eV": 8.12, "electron_affinity_hse06_eV": 3.78, "gap_at_face_eV": 3.13, "filled_surface_states_above_valence_top_eV": 0.74, "empty_surface_states_below_conduction_bottom_eV": 0.53, "tensile_surface_stress_averaged_over_directions_N_per_m": 0.3, "outer_atoms_move_out_from_slab_middle_A": {"F": 0.07}, "moment_within_spheres_of_topmost_atoms_μB": {"Mo": 1.53}, "their_moment_within_spheres_in_the_crystal_μB": {"Mo": 1.78}}, "ground_state": {"method": "r²SCAN+U", "program": "dft", "energy_above_hull_meV_per_atom": 0, "magnetic_order": "ferromagnetic", "kind_of_order_is_decided_in_this_method": false}, "notes_on_the_results": {"notes": ["The remaining notes are on the crystal's structure and ground state.", "The magnetic order is undecided, since the lowest states are too close to rank with confidence.", "The gap depends on the order: in r²SCAN+U and on the same k-points, another state, with opposed spins and no net moment, has a gap that is 0.12 eV wider."]}, "run_times": {"this_property": ["The learned potential PET-OMat, first guess at the structure, which DFT may not use (8 atoms): 7 s on 4 vCPUs (Intel Xeon).", "The learned potential PET-OMat, screening and relaxations of candidate slabs, 3 runs (at most 96 atoms): from 84 s (1 face) to 5.2 min (14 faces) on 16 vCPUs, summing to 8.7 min.", "r²SCAN+U relaxation in a fixed cell (24 atoms, 12 k-points, spin-polarised, cell with vacuum, 5 steps): 59 s on 4 vCPUs (Intel Xeon 6975P-C).", "r²SCAN+U relaxation in a fixed cell, 5 runs (spin-polarised, cell with vacuum): from 42 s (32 atoms, 12 k-points, 8 steps) to 73 s (80 atoms, 8 k-points, 4 steps) on 16 vCPUs (AMD EPYC), summing to 4.4 min.", "r²SCAN+U single point, 3 runs (spin-polarised): from 9 s (8 atoms, 112 k-points) to 55 s (24 atoms, 16 k-points, cell with vacuum) on 4 vCPUs, summing to 1.7 min.", "r²SCAN+U single point, 9 runs (spin-polarised): from 13 s (16 atoms, 72 k-points) to 65 s (80 atoms, 12 k-points, cell with vacuum) on 16 vCPUs (AMD EPYC), summing to 4.2 min.", "r²SCAN+U single point with band energies, 3 runs (spin-polarised, cell with vacuum): from 73 s (40 atoms, 16 k-points, bands at 38 k-points) to 4.2 min (80 atoms, 12 k-points, bands at 29 k-points) on 16 vCPUs (AMD EPYC), summing to 7.8 min.", "r²SCAN+U single point with band energies (8 atoms, 4×4×4 k-mesh, bands at 1 k-point, spin-polarised): 7 s on 4 vCPUs (AMD EPYC).", "HSE06 single point (8 atoms, 4×4×4 k-mesh, spin-polarised): 9 s on 16 vCPUs (AMD EPYC).", "PBEsol+U single point (8 atoms, 3×3×3 k-mesh, spin-polarised): 5 s on 4 vCPUs (AMD EPYC).", "HSE06 single point (8 atoms, 4×4×4 k-mesh, spin-polarised): 26 s on 16 vCPUs (AMD EPYC).", "HSE06 single point, 3 runs (spin-polarised, cell with vacuum): from 57 s (24 atoms, 9 k-points) to 3.3 min (48 atoms, 6 k-points) on 16 vCPUs (AMD EPYC), summing to 5.7 min.", "Together these used 8.6 vCPU-hours.", "These runs were for 3 cuts of its faces together."]}}